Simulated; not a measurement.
{"formula": "YMnW2O8", "space_group": "P1", "property": "effective masses", "method": {"name": "r²SCAN+U without spin–orbit coupling or phonons, as the bare bands' conductivity masses, averaged over each edge's carriers at 300 K", "program": "The DFT code and BoltzTraP2 26.3.1"}, "notes": ["A carrier's mass is the harmonic mean over directions.", "The distance to the next band is the least at one k-point, among the states within 0.1 eV of the edge.", "Spin–orbit coupling on its heavy atoms can change the masses markedly.", "The moments are held in their order, which a real crystal may have lost at 300 K. Another order, even of nearly the same energy, can halve or double a heavy mass.", "Values are capped at 50 mₑ. A heavier mass is only rough, and the interpolation's noise can make it far too light.", "These masses can depend strongly on the U, and with the same U two codes differed by a quarter in one of our tests. Real carriers in such a crystal may hop as small polarons, which are left out.", "The remaining notes are on the crystal's structure and ground state.", "The gap in r²SCAN+U may be too narrow, but a U on Mo or W can also open a gap in a crystal that is really a metal.", "The magnetic orders were compared without spin–orbit coupling, which is strong on W, and can change which is lowest.", "r²SCAN+U can choose the wrong magnetic order, or give one to a crystal that really has none."], "caution": "Some of these results are doubtful; see the notes after them.", "values": {"electron_mass_mₑ": 6.7, "electron_masses_by_direction_mₑ": {"at 9° from [111]": 5.3, "at 18° from [11−1]": 7.4, "at 23° from [1−10]": 8.0}, "electron_density_of_states_mass_mₑ": 7.7, "effective_density_of_conduction_states_at_300_K_per_cm3": 5.3e+20, "distance_to_the_next_conduction_band_of_its_spin_eV": 0.01, "hole_mass_mₑ": "over 50", "hole_masses_by_direction_mₑ": {"at 10° from a": 34, "at 15° from [10−1]": "over 50", "normal to the ac plane": "over 50"}, "hole_density_of_states_mass_mₑ": 25, "effective_density_of_valence_states_at_300_K_per_cm3": 3.1e+21, "distance_to_the_next_valence_band_of_its_spin_eV": 1.19}, "structure": {"cell": {"a": 5.148, "b": 5.76, "c": 6.102, "alpha": 67.38, "beta": 65.44, "gamma": 87.18}, "sites": [["Y", "1a", 0, 0, 0], ["Mn", "1a", 0.5315, 0.6026, 0.9559], ["W", "1a", 0.2517, 0.6356, 0.5302], ["W", "1a", 0.784, 0.2951, 0.5034], ["O", "1a", 0.18, 0.4208, 0.3323], ["O", "1a", 0.2509, 0.904, 0.2599], ["O", "1a", 0.2579, 0.7501, 0.7867], ["O", "1a", 0.3818, 0.2985, 0.7214], ["O", "1a", 0.696, 0.6463, 0.3257], ["O", "1a", 0.7601, 0.1862, 0.2796], ["O", "1a", 0.7714, -0.0145, 0.759], ["O", "1a", 0.8632, 0.4446, 0.7592]], "relaxed_in": "r²SCAN+U (U = 1.7 eV on Mn and 3 eV on W)", "starting_structure": "a calculated one from the Alexandria database"}, "ground_state": {"method": "r²SCAN+U", "program": "dft", "energy_above_hull_meV_per_atom": 70, "magnetic_order": "antiferromagnetic", "kind_of_order_is_decided_in_this_method": false}, "notes_on_the_results": {"notes": ["Holes: 33.8 mₑ at 10° from a, 73 at 15° from [10−1] and 1800 normal to the ac plane, with a harmonic mean of 68. Their density-of-states mass, with all bands and valleys, is 25.0 mₑ. At the edge's own wavevector, the next band of its spin lies 1.38 eV lower. Among the states within 0.1 eV of the edge, that vertical distance falls to about 1.19 eV.", "The magnetic cell is twice as large as the crystal's primitive cell. That folds the bands, so the next band can be the same one, brought from another wavevector.", "The remaining notes are on the crystal's structure and ground state.", "The magnetic order is undecided, since the lowest states are too close to rank with confidence.", "The gap depends on the order: in r²SCAN+U and on the same k-points, another state, with a net moment of 4.0 μB per formula unit, has a gap that is 0.06 eV narrower."], "on_the_method": {"known_error": "We have no test on magnets or on bands as narrow as its electrons' and holes', whose masses depend strongly on the functional and the U, and whose real carriers often hop as small polarons."}}, "run_times": {"this_property": ["r²SCAN+U single point with band energies, 6 runs (24 atoms, 144 k-points, spin-polarised): from 31 s (bands at 2 k-points) to 3.0 min (bands at 320 k-points) on 16 vCPUs (AMD EPYC), summing to 10 min.", "BoltzTraP2, band interpolation and Boltzmann transport (24 atoms, 12 bands, 370 irreducible k-points): 11 s on 4 vCPUs (AMD EPYC).", "Together these used 2.7 vCPU-hours."]}}